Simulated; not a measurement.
{"formula": "TlAc2AgS4", "space_group": "Cmcm", "property": "relaxed structure and formation energy", "method": {"name": "r²SCAN+rVV10", "program": "our DFT code", "known_error": "On compounds with a large volume per atom in our tests, it missed measured formation enthalpies by 0.06 eV per atom and volumes by 1.7% on average."}, "notes": ["A learned potential took the relaxation's first steps, and DFT finished it. No distortion of lower symmetry was looked for, except any that an order of spins or orbitals brings, so the crystal may be unstable against one.", "The values with spin–orbit coupling rest on a further run, with no atom moved. All the others leave it out. In our tests on six compounds, our DFT code and VASP differed by 0.01 eV per atom on average in the coupling's effect on the formation energy.", "The hull is built from a list of measured and predicted phases of these elements, in the same method. Most of those were relaxed by a learned potential and then loosely by DFT, which in a few left the potential's cell as it was.", "In our tests the cohesive energies of 22 transition metals missed by 0.4 eV per atom on average, and a compound carries its elements' errors in proportion.", "Without spin–orbit coupling, which lowers free atoms of Tl, Pb, Bi and Po, the cohesive energy is too high.", "A label such as S1 counts that element's sites, in the structure's order.", "The formation energy is relative to hcp Tl, fcc Ag, fcc Ac and orthorhombic S₈.", "Our list of phases has no other structure of this formula, so none was compared.", "Actinium has no stable isotope, so this crystal is radioactive.", "r²SCAN+rVV10 puts Cu's and Ag's filled d levels too high, so such a compound's gap is typically 0.6 to 1.1 eV too narrow, and can close."], "values": {"formation_energy_eV_per_atom": -1.66, "energy_above_hull_meV_per_atom": 66, "cohesive_energy_eV_per_atom": 4.85, "band_gap_eV": 1.86, "gap_is_direct": false, "least_direct_gap_eV": 2.19, "density_g_per_cm3": 6.47, "volume_Å3_per_atom": 28.69, "magnetic_order": "none", "formation_energy_with_spin_orbit_eV_per_atom": -1.635, "band_gap_with_spin_orbit_eV": 1.86, "least_direct_gap_with_spin_orbit_eV": 2.19, "dimensions_of_bonding": 3, "is_polar": false, "nearest_neighbours_Å": {"Ag–S": 2.56, "Ac–S": 2.95, "Tl–S": 3.23}, "neighbours": {"Tl": "6 S (2 at 3.23 and 4 at 3.48 Å) [TlS₆ trigonal prism; 2 more S at 4.04 Å]", "Ag": "4 S (2 at 2.56 and 2 at 2.61 Å) and 4 Ac at 3.53 Å [AgS₄ tetrahedron]", "Ac": "6 S at 2.95 to 3.03 Å and 2 Ag at 3.53 Å [AcS₆ octahedron, angles 84 to 94°]", "S1": "4 Ac at 3.03 Å", "S2": "2 Ag at 2.61 Å (112° apart), 2 Ac at 2.95 Å and 2 Tl at 3.23 Å", "S3": "1 Ag at 2.56 Å, 3 Ac (2 at 2.96 and 1 at 2.98 Å) and 2 Tl at 3.48 Å"}, "shortest_distances_of_other_pairs_Å": {"Tl–Ag": 3.85}, "lowest_mixture_of_other_formulas": [{"formula": "AcAgS2", "space_group": "P2_1/c", "share_of_atoms": 0.5, "formation_energy_eV_per_atom": -1.686, "structure_is_from": "Alexandria"}, {"formula": "TlAc5S8", "space_group": "I-4", "share_of_atoms": 0.35, "formation_energy_eV_per_atom": -2.343, "structure_is_by_analogy": true}, {"formula": "Tl2S", "space_group": "P3", "share_of_atoms": 0.15, "formation_energy_eV_per_atom": -0.418, "structure_is_from": "the Materials Project"}], "energy_above_that_mixture_meV_per_atom": 66}, "structure": {"cell": {"a": 4.339, "b": 14.218, "c": 14.879}, "sites": [["Tl", "4c", 0, 0.1101, 0.25], ["Ag", "4c", 0, 0.8391, 0.25], ["Ac", "8f", 0, 0.3673, 0.0646], ["S", "4a", 0, 0, 0], ["S", "4c", 0, 0.4414, 0.25], ["S", "8f", 0, 0.2663, 0.6108]], "relaxed_in": "r²SCAN+rVV10", "before_relaxation": {"source": "a calculated one from the Alexandria database", "space_group": "Cmcm", "cell": {"a": 4.365, "b": 14.428, "c": 14.988}, "sites": [["Tl", "4c", 0, 0.107, 0.25], ["Ag", "4c", 0, 0.8372, 0.25], ["Ac", "8f", 0, 0.3675, 0.0641], ["S", "4a", 0, 0, 0], ["S", "4c", 0, 0.4389, 0.25], ["S", "8f", 0, 0.2636, 0.6084]]}}, "notes_on_the_results": {"notes": ["Through its 6 S, Tl shares faces with 2 Tl, edges with 3 Ag and 2 Ac, and corners with 2 Ag and 12 Ac. Through its 4 S, Ag shares edges with 3 Tl and 4 Ac, and corners with 2 Tl, 2 Ag (Ag–S–Ag 112°) and 2 Ac. Through its 6 S, Ac shares edges with 1 Tl, 2 Ag and 5 Ac, and corners with 6 Tl, 1 Ag and 3 Ac (Ac–S–Ac 138 to 180°).", "No moments survive from a start with parallel spins.", "The band gap is indirect, from Γ to the zone-boundary point k = (0, 1, 0). The least direct gap lies at a point near k = (0, 0.78, 0). Here k is in the reciprocal axes of the conventional cell."]}, "run_times": {"relaxation_and_ground_state": ["The learned potential PET-MAD, first guess at the structure, which DFT may not use (16 atoms): 17 s on 4 vCPUs (Intel Xeon).", "Our DFT code, r²SCAN+rVV10 single point, 2 runs (16 atoms): 45 s (12 k-points) and 2.1 min (24 k-points, spin-polarised) on 4 vCPUs (Intel Xeon).", "Our DFT code, r²SCAN+rVV10 relaxation, 2 runs (16 atoms): 41 s (96 k-points, 2 steps) and 3.8 min (24 k-points, 12 steps) on 16 vCPUs (Intel Xeon).", "Our DFT code, r²SCAN+rVV10 single point with band energies, 2 runs (16 atoms, 24 k-points): 31 s (bands at 60 k-points) and 32 s (bands at 20 k-points) on 16 vCPUs (Intel Xeon).", "Our DFT code, r²SCAN+rVV10+SOC single point with band energies (16 atoms, 12 k-points, bands at 10 k-points): 1.9 min on 16 vCPUs (Intel Xeon).", "Together these used 2.2 vCPU-hours."]}}